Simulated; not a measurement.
{"formula": "La2NiIrO6", "space_group": "P-1", "property": "Mössbauer parameters", "of": {"nucleus": "193Ir"}, "method": {"name": "r²SCAN", "program": "dft", "known_error": "These runs use the DFT code's usual PAW data, as the ground state did."}, "notes": ["The hyperfine field rests on the calculated magnetic order, leaves out its orbital and dipolar parts, which can be as large, and isn't given as a value. It has hardly been tested at this nucleus, and may be several times off.", "Spin–orbit coupling is left out, which can move the gradients at and beside Ir. In our tests it moved some heavy elements' by next to nothing, and Bi's in Bi₂Se₃ by over half.", "The gradients are those of the magnetic state, whose order, uneven filling of the orbitals or slight distortion can give a site a gradient or an asymmetry that the structure's symmetry forbids.", "The gradient at Ir depends on how its open d shell is filled, which spin–orbit coupling, left out here, can change. In our tests on four salts of Fe with nearly degenerate d orbitals, the splittings were mostly 1.6 to 3 times too large.", "The remaining notes are on the crystal's structure and ground state.", "The magnetic orders were compared without spin–orbit coupling, which is strong on Ir, and can change which is lowest.", "r²SCAN+U can choose the wrong magnetic order, or give one to a crystal that really has none."], "caution": "The crystal's structure or ground state is in some doubt; see the notes after the results.", "structure": {"cell": {"a": 5.47, "b": 5.478, "c": 5.532, "alpha": 61.57, "beta": 62.68, "gamma": 62.8}, "sites": [["La", "2i", 0.252, 0.2523, 0.2444], ["Ni", "1a", 0, 0, 0], ["Ir", "1h", 0.5, 0.5, 0.5], ["O", "2i", 0.1743, 0.3328, 0.7679], ["O", "2i", 0.2476, 0.8353, 0.6638], ["O", "2i", 0.3276, 0.7272, 0.1787]], "relaxed_in": "r²SCAN+U (U = 2.4 eV on Ni)", "starting_structure": "a calculated one from the Alexandria database"}, "values": {"sites": {"Ir": {"isomer_shift_mm_per_s": -1.04, "quadrupole_splitting_mm_per_s": -4.59, "Vzz_1e21_V_per_m2": -29.4, "asymmetry": 0.25, "Vzz_axis": "at 85° to its shortest bond (to O)", "contact_hyperfine_field_T": null}}}, "ground_state": {"method": "r²SCAN+U", "program": "dft", "energy_above_hull_meV_per_atom": 11, "magnetic_order": "antiferromagnetic"}, "notes_on_the_results": {"notes": ["The parameters are for atoms at rest. Velocities are for the γ ray of 73 keV. They are calculated without the U, on the structure and in the magnetic order that r²SCAN+U gave. The splitting has the sign of eQVzz, for the ground level's tabulated quadrupole moment Q of +751 mb (Stone, IAEA, INDC(NDS)-0833, 2021).", "At Ir the calculation gives a contact hyperfine field of size 24.5 T.", "By Löwdin's projections in the DFT code, Ir's d orbitals hold 7.05 electrons, and dxy + dx²−y² − (dxz + dyz)/2 − dz² is −0.55, with z along the axis of Vzz. These counts move charge from anions to cations, so they compare only between sites with like neighbours, and to about 0.03 electron. A positive imbalance makes Vzz more positive, but uneven p orbitals, which aren't counted, often outweigh it.", "The isomer shift is against Ir metal, from the density at the nucleus by a straight line that is fitted to the measured shifts of 7 sites. So few sites make the known error itself unsure, and five of them are complex ions, which we calculated in salts of our own choice.", "The remaining notes are on the crystal's structure and ground state.", "The crystal's relaxation began in space group R-3 with 10 atoms in the primitive cell, and didn't keep that symmetry.", "The crystal lies 11 meV per atom above another structure of this formula, one from the Materials Project in space group P2_1/c.", "The electrons with a U may settle in several states, and this is the lowest that a search found in this cell.", "The crystal has moments on Ir, which has no U, and in our tests on such compounds so narrow a gap in r²SCAN+U was typically a seventh of HSE06's.", "We don't give the band gap with spin–orbit coupling, which is in doubt."]}, "run_times": {"this_property": ["r²SCAN single point with electric field gradients (20 atoms, 168 k-points, spin-polarised): 69 s on 16 vCPUs (Intel Xeon).", "r²SCAN single point, 3 runs (20 atoms, spin-polarised): from 19 s (36 k-points) to 2.9 min (168 k-points) on 16 vCPUs (Intel Xeon), summing to 4.9 min.", "Together these used 97 vCPU-minutes."]}}